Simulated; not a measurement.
{"film": "amorphous InGaZnO₄ (cooled at 270 K/ps)", "defect": "an oxygen vacancy", "method": "Plane-wave PAW DFT in VASP 6.6.1, with the potentials In_d, Ga_d_GW, Zn, O and H, at 450 eV, in a periodic amorphous cell of about 72 metal atoms, made self-consistent at the one k-point (¼, ¼, ¼). Each run begins with a rough one in PBEsol, which in a charged cell gives a BRMIX warning, as it starts from neutral atoms. Every run is a single point at a structure that r²SCAN relaxed in our DFT code, in a cell that a learned potential had quenched. A defect's structure is a minimum from a search about one site. It needn't be the lowest there, nor its charge the stable one. The cell has one defect for about 100 O, and a uniform background cancels any charge. Its O are matched to the perfect film's by the least movement, which also names any vacant site, and a distance from the defect is from the nearest of that site and its H. r²SCAN and LAK are meta-GGAs, and HSE06 is a screened hybrid. A shift is a core electron's binding energy, as XPS sees it, less its element's mean in the perfect cell. An initial-state shift has no hole, and is that of the depth of r²SCAN's 1s level, for the metals too. A shift with the hole comes from the cost in total energy of taking an electron from one atom's O 1s, In 3d, Ga 2p or Zn 2p shell and out of the cell, while the valence electrons relax, without spin, and the atoms and the other core electrons are held. That cost less the 1s level's depth is set against its mean over eight O, or two atoms of that metal, drawn at random from the perfect cell, and the difference is added to the initial-state shift. A defect's cell is aligned with the perfect one on the levels of the half of the atoms that lie furthest from the defect. The atoms described are any hydroxyl's O, the nearest metal to any H on metal and, where electrons are trapped, the nearby metal or pair of metals whose spheres gain most s electrons in r²SCAN. Beside an H, those must also match the metals that hold the electrons in our DFT code. If that leaves no O or no metal, the most changed one is added, which is that within 4 Å whose 1s level the defect moves most, up or down. In, Ga and Zn count as bonded to O within 2.65, 2.35 and 2.5 Å, and to H within 2.45, 2.2 and 2.25, and H to O within 1.3.", "film's_making": "The film is modelled by 8 cubic, periodic and stoichiometric cells of 168 atoms, with no surface and no hydrogen of their own. A learned potential cooled each from a melt, at 270 K/ps from 1,900 to 700 K, at no pressure. r²SCAN relaxed the cells to zero pressure, though a cube keeps a shear stress of about 1 GPa, and aged them: it put a vacancy (neutral, and +2) or a proton at each O, or a hydride beside each metal atom, relaxed, undid that and relaxed again, and kept any form that was over 0.04 eV lower with no O–O or metal–metal bond. A wider search can still find lower ones. A sputtered or ALD film isn't made so, and its structure may differ.", "known_errors": "An initial-state shift can have the wrong sign beside a defect: in our first 450 or so defects, r²SCAN's hole added 0.4 to 1.0 eV at a hydroxyl, and took 0.3 to 1.0 eV from a metal with trapped electrons, 0.2 ± 0.1 from a hydride's metal and 0.1 ± 0.2 from an O beside a vacancy. Beside a charged defect that was alone, with no free carriers, the shifts would be roughly 0.2 eV higher for each positive charge and lower for each negative one, which can be 100% of them, and that isn't added. The few drawn atoms leave the zero of the shifts with a hole unsure by about 0.04 eV, or 8% of a shift of 0.5 eV. In five defects' cells, a cutoff of 600 eV or four k-points moved r²SCAN's shifts by at most 0.01 eV, or 2% of their mean size. Between gases, such shifts were within about 5% of those of PySCF with all electrons, though each metal had only two or three gases. No larger cell was tried, and no second code has repeated a film.", "lab_check": "Against hydroxyls' measured O 1s shifts in eight crystalline hydroxides and oxyhydroxides, r²SCAN's were 14% (0.16 eV) off on average, mostly too small, which passes our bar of 25%. LAK's and HSE06's were 12% off. In amorphous InGaZnO₄, ZnGa₂O₄ and ZnAl₂O₄, seven separations of O 1s from a metal's line, less the same in that metal's own oxide, were 92% (0.23 eV) off in r²SCAN, which misses that bar, though the sources themselves scatter by 0.1 to 0.3 eV. The shifts of metal–metal bonds in GaSe and InSe had the right sign and were 33% too small, but are too few for a test. No shift at a vacancy or a hydride was checked.", "series": "XPS shifts: oxygen vacancies in amorphous InGaZnO₄ (cooled at 270 K/ps)", "cell": {"name": "cell 2, site 133", "atoms_with_no_defect": "In24 Ga24 Zn24 O96", "side_Å": 13.05, "film's_density_g/cm³": 5.75}, "charge": "+2", "metals_about_the_vacant_site_in_the_perfect_film": "InGaZn2", "atoms_within_4_Å_of_the_defect_or_described_below,_by_their_numbers_in_this_cell,_xyz_in_Å": "the vacant site: 0.00 0.00 0.00; Zn 56: 0.62 -1.26 0.78; O 142: 1.56 -0.48 -0.70; O 81: 0.55 0.29 2.17; In 1: 1.09 1.73 -1.04; Zn 51: -1.05 1.21 1.69; O 127: -1.07 -2.10 0.36; O 114: -0.11 2.50 0.62; Ga 46: -2.00 -1.49 -1.09; O 85: -2.75 0.13 -1.36; O 140: -0.57 1.80 -2.46; O 118: -0.73 -1.82 -2.42; In 15: 1.70 -1.07 -2.70; O 73: 2.87 1.68 0.49; Zn 57: 3.39 -0.17 0.11; O 165: 1.64 -2.26 2.11; O 77: -2.78 0.75 2.11; In 23: 1.80 2.10 2.29; Zn 61: 0.52 -1.10 3.50; O 98: 2.17 1.08 -2.90", "atoms": [{"line": "O 1s of atom 142", "is": "the most changed O within 4 Å", "neighbours_(and_how_many_O_each_metal_has)": "Zn at 1.92 Å (4 O), Zn at 2.03 Å (4 O), In at 2.09 Å (6 O), In at 2.28 Å (6 O)", "from_the_defect_Å": 1.77, "in_the_perfect_film": "Zn at 1.89 Å (4 O), Zn at 1.97 Å (5 O), In at 2.09 Å (6 O)", "moved_from_there_Å": 1.48, "initial-state_shift_in_r²SCAN_eV": 0.56, "of_which_the_change_from_the_perfect_film_eV": 1.02, "shift_with_the_hole_eV": {"r²SCAN": 0.34, "LAK": 0.33, "HSE06": 0.36}}, {"line": "In 3d of atom 15", "is": "the most changed metal within 4 Å", "neighbours": "O at 2.09, 2.12, 2.13, 2.22, 2.41 and 2.56 Å; nearest metal Zn at 3.19 Å", "from_the_defect_Å": 3.37, "in_the_perfect_film": "O at 2.08, 2.09, 2.14, 2.18, 2.25 and 2.62 Å; nearest metal Zn at 3.07 Å", "moved_from_there_Å": 0.12, "initial-state_shift_in_r²SCAN_eV": 0.63, "of_which_the_change_from_the_perfect_film_eV": 0.68, "shift_with_the_hole_eV": {"r²SCAN": 0.54, "LAK": 0.59, "HSE06": 0.56}}], "other_atoms_within_4_Å": {"columns": "the atom (and its neighbours), its distance from the defect in Å, its initial-state shift in r²SCAN, and the change in that from the perfect film, in eV", "rows": ["Zn 56 (4 O) 1.61 0.04 -0.17", "O 81 (InZn3, was InGaZn2) 2.25 0.16 -0.17", "In 1 (6 O) 2.29 0.23 0.02", "Zn 51 (3 O, was 4 O) 2.33 0.84 0.51", "O 127 (InGaZn, was InGa2Zn) 2.38 0.11 -0.22", "O 114 (In3Zn) 2.57 0.26 0.04", "Ga 46 (4 O) 2.73 0.22 -0.11", "O 85 (InGa2Zn, was InGaZn) 3.07 0.35 0.13", "O 140 (In2Ga) 3.10 -0.28 -0.25", "O 118 (In2Ga2) 3.11 0.69 0.13", "O 73 (In2Zn2) 3.37 -0.03 0.25", "Zn 57 (4 O, was 5 O) 3.40 0.21 0.57", "O 165 (Zn4) 3.50 -0.06 -0.50", "O 77 (InGaZn2) 3.57 0.38 0.02", "In 23 (6 O) 3.59 -0.15 -0.02", "Zn 61 (5 O, was 4 O) 3.70 -0.15 0.07", "O 98 (In3Zn, was In2Zn2) 3.78 -0.33 0.12"]}, "initial-state_shifts_in_r²SCAN_of_the_cell's_95_O": {"mean_change_from_the_perfect_film_of_the_11_within_4_Å_eV": 0.05, "greatest_eV": {"here": 1.09, "at_the_same_sites_in_the_perfect_film": 0.89}, "number_over_+0.8_eV": {"here": 2, "at_the_same_sites_in_the_perfect_film": 3}}, "rough_addition_to_the_shifts_beside_the_defect_if_it_were_alone,_with_no_background_or_free_carriers,_as_a_point_charge_in_the_film's_calculated_static_permittivity_eV": 0.42, "mean_seconds_for_one_hole_on_16_vCPUs,_with_the_last_two_starting_from_r²SCAN's_orbitals": {"the start in PBEsol": 192, "r²SCAN": 302, "LAK": 356, "HSE06": 2314}, "run_times": ["r²SCAN ground state, with core levels and field gradients, in VASP, 2 runs (167 to 168 atoms): 799 to 847 s each on 16 vCPUs (AMD EPYC).", "single points with a core hole in r²SCAN, then LAK, then HSE06, in VASP, 2 runs (167 atoms): 3,054 to 3,278 s each on 16 vCPUs (AMD EPYC, Intel Xeon).", "LAK ground state, with core levels and field gradients, in VASP (167 atoms): 950 s on 16 vCPUs (Intel Xeon).", "HSE06 ground state, with core levels and field gradients, in VASP (167 atoms): 2,463 s on 16 vCPUs (AMD EPYC)."]}